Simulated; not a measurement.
{"material": "amorphous As₄₉Se₅₁", "family": "selector and phase-change alloys", "design": {"base": "Se", "second": "As", "second_percent": 49, "third": null, "third_percent": 0, "fourth": null, "fourth_percent": 0}, "nominal_atomic_percent": {"As": 49.0, "Se": 51.0}, "method": "One cell of this glass, which learned potentials quenched from the melt and DFT then relaxed. One cell's values scatter about the glass's. The melts were cooled under a load, which was chosen to bring six trial glasses near their measured densities. So fast a quench leaves more disorder than a real glass has, and the composition may really crystallise or unmix. VASP then calculated the cells in r²SCAN+rVV10 at one k-point, without spin. A learned potential proposes how the ions follow a strain or a field, and directions in which it slides are pinned. That can leave one cell's modulus a fifth too high. The moduli are Voigt's averages, an upper bound. Neighbours are counted within 0.4 Å of the sum of their covalent radii but not across four-membered rings, and their means are over the atoms. The mean bond length averages each kind of bond's median. The formation energy is from the elements' crystals and molecules, with no correction. The electrons' responses are plain r²SCAN's. The spectrum is of independent electrons on a finer mesh, with the empty bands raised by HSE06's shift. Tauc's line is fitted where α is 100,000 to 400,000 per cm. The index is at 1550 nm, from that spectrum alone. The index leaves out the defects' absorption, below the Tauc gap or under 0.25 eV in r²SCAN. A nearly gapless cell's index can be a fifth from the others'.", "check_against_measurements": {"summary": "Against measurements on chalcogenide films and glasses, this method's mean error, and its root-mean-square error in a change, were: density 3% low and 4% (32 cases, and 1 with no value); Young's modulus 14% low and 20% (32 cases); index 7% high and 11% (18 cases); dielectric constant κ 4% high and 24% (8 cases, and 2 with no value); Tauc gap 22% low and 29% (27 cases). Over amorphous materials of all sorts, they were 1% high and 2% for 50 bond lengths, and 1% high and 13% for 53 coordination numbers. Between like materials the Tauc gap did no better than predicting no change. There were too few cases to judge dielectric constant κ. No formation energy or thermal conductivity was compared.", "properties": {"density": {"bar": "met", "least_change_taken_as_resolved": "10%"}, "Young's modulus": {"bar": "missed, with an error in a change of 20%, against a bar of 13% and 44% for predicting no change", "least_change_taken_as_resolved": "22%"}, "refractive index": {"bar": "missed, with an error in a change of 11%, against a bar of 3.5% and 22% for predicting no change", "least_change_taken_as_resolved": "13%"}, "mean bond length": {"bar": "missed, with an error in a change of 2.7% among films, against a bar of 2% and 22% for predicting no change", "least_change_taken_as_resolved": "4%"}, "mean coordination number": {"bar": "missed, with an error in a change of 13% (15% among films), against a bar of 10% and 69% for predicting no change", "least_change_taken_as_resolved": "17%"}}, "failed": {"Tauc gap, between like materials": "an error in a change of 29%, against a bar of 9% and 24% for predicting no change"}}, "atoms_in_the_cell": {"As": 50, "Se": 52}, "density_g_per_cm3": 4.505, "youngs_modulus_gpa": 18.552, "mean_coordination": 2.49, "mean_bond_length_angstrom": 2.442, "formation_energy_ev_per_atom": -0.026, "static_dielectric_constant": 11.279, "refractive_index": 2.973, "tauc_gap_ev": 1.41, "bulk_modulus_gpa": 15.525, "shear_modulus_gpa": 7.131, "electronic_dielectric_constant": 8.316, "hse06_gap_between_levels_at_gamma_ev": 1.566, "failures": [], "structure_from_the_learned_potential": {"cubic_cell_side_angstrom": 14.196, "positions_angstrom": {"As": [[0.159, 13.745, 0.665], [7.845, 13.264, 0.462], [1.59, 6.322, 3.878], [0.821, 4.671, 0.456], [7.586, 11.248, 1.946], [1.561, 10.52, 9.792], [10.079, 1.299, 2.946], [2.376, 0.976, 8.269], [1.272, 11.584, 3.456], [3.893, 7.378, 0.618], [9.402, 9.617, 5.384], [3.66, 9.725, 1.466], [9.578, 8.693, 14.125], [6.886, 9.869, 11.981], [4.168, 4.159, 9.217], [4.109, 10.626, 4.968], [9.296, 1.843, 8.461], [2.616, 12.916, 12.331], [8.558, 2.863, 1.695], [7.221, 5.905, 8.501], [6.275, 9.637, 8.747], [7.029, 13.48, 11.229], [13.013, 7.87, 0.892], [3.911, 4.038, 6.74], [13.485, 7.229, 4.263], [13.392, 11.182, 9.518], [6.584, 10.409, 5.418], [13.271, 2.278, 7.884], [12.264, 11.488, 5.06], [13.004, 12.383, 11.636], [1.502, 4.635, 6.703], [1.936, 10.539, 12.244], [3.492, 3.271, 2.089], [12.428, 7.33, 7.624], [1.072, 2.918, 11.116], [11.957, 13.884, 5.671], [12.722, 2.565, 1.54], [6.98, 12.47, 4.033], [10.743, 9.434, 3.316], [8.527, 5.367, 13.296], [6.399, 3.997, 4.363], [13.141, 13.974, 7.809], [6.717, 3.243, 11.369], [9.742, 13.191, 6.654], [10.825, 10.873, 0.247], [13.696, 7.617, 10.88], [9.273, 7.117, 5.739], [6.193, 7.471, 12.378], [9.986, 11.599, 2.42], [5.429, 0.684, 9.918]], "Se": [[3.875, 1.665, 6.52], [6.927, 7.04, 6.255], [1.322, 8.211, 9.384], [0.671, 1.501, 1.97], [6.802, 11.626, 7.477], [11.19, 10.266, 6.861], [10.101, 3.787, 0.156], [1.878, 4.851, 9.885], [8.284, 9.406, 10.061], [0.899, 7.046, 14.096], [0.288, 10.73, 5.521], [1.219, 4.005, 4.341], [12.439, 6.092, 2.402], [8.941, 4.731, 11.07], [4.584, 12.622, 3.742], [6.455, 4.135, 13.572], [3.809, 7.536, 12.416], [10.056, 7.086, 8.0], [3.057, 4.061, 14.025], [11.354, 0.618, 1.001], [2.473, 13.145, 0.566], [13.015, 2.395, 10.259], [0.635, 13.953, 11.46], [11.418, 7.293, 13.372], [12.76, 5.865, 9.528], [5.084, 10.689, 10.592], [11.825, 2.742, 3.763], [11.111, 2.984, 7.209], [6.282, 7.849, 0.556], [12.61, 5.67, 5.843], [1.164, 13.74, 6.798], [10.208, 13.732, 8.937], [8.328, 0.986, 6.428], [4.92, 6.45, 9.198], [3.728, 13.37, 9.154], [13.958, 10.813, 13.155], [5.031, 5.044, 2.678], [4.438, 1.811, 11.747], [6.053, 1.646, 3.688], [13.776, 3.995, 12.703], [5.877, 12.96, 13.317], [2.202, 6.911, 6.146], [8.236, 1.305, 11.731], [12.091, 9.307, 10.191], [8.589, 4.49, 3.472], [7.023, 3.659, 7.916], [9.162, 7.988, 2.18], [13.424, 12.363, 2.46], [9.451, 12.266, 13.11], [5.132, 1.578, 1.533], [4.71, 8.842, 3.441], [1.374, 9.533, 2.197]]}}, "structure_relaxed_by_dft": {"cubic_cell_side_angstrom": 14.252, "positions_angstrom": {"As": [[0.035, 13.891, 0.574], [7.936, 13.405, 0.349], [1.982, 6.488, 3.678], [0.717, 4.79, 0.539], [7.679, 11.368, 1.797], [1.786, 10.129, 9.832], [9.947, 1.324, 2.959], [2.272, 0.803, 8.717], [1.307, 11.623, 3.27], [4.063, 7.337, 0.444], [9.519, 9.793, 5.376], [3.742, 9.691, 1.301], [9.546, 8.807, 14.199], [7.023, 9.653, 11.773], [3.919, 4.041, 10.62], [4.142, 10.784, 4.723], [9.282, 1.75, 8.328], [2.606, 12.747, 12.249], [8.319, 3.002, 1.999], [7.169, 6.139, 8.518], [6.19, 9.819, 8.507], [7.073, 13.405, 11.105], [13.023, 7.937, 0.871], [4.115, 4.191, 8.12], [13.858, 7.295, 4.142], [13.702, 10.846, 9.36], [6.622, 10.694, 5.27], [13.322, 2.073, 8.349], [12.384, 11.627, 5.027], [13.084, 12.043, 11.422], [1.431, 5.358, 6.701], [1.997, 10.344, 12.321], [3.404, 3.331, 1.832], [12.561, 7.374, 7.696], [0.553, 2.654, 11.791], [12.155, 14.005, 5.757], [12.613, 2.728, 1.674], [6.99, 12.705, 3.801], [10.804, 9.574, 3.268], [8.528, 5.37, 13.36], [5.758, 4.039, 4.405], [13.14, 13.849, 8.001], [7.445, 3.081, 11.196], [9.826, 13.265, 6.469], [10.891, 10.937, 0.208], [13.773, 7.27, 10.91], [9.321, 7.29, 5.584], [6.196, 7.281, 11.98], [10.06, 11.747, 2.355], [5.582, 0.621, 9.679]], "Se": [[3.417, 2.124, 7.047], [7.011, 7.329, 6.367], [1.446, 7.799, 9.513], [0.532, 1.528, 1.967], [6.869, 11.885, 7.352], [11.356, 10.359, 6.866], [9.866, 4.479, 0.959], [1.517, 4.164, 10.16], [8.245, 9.301, 9.691], [0.836, 7.098, 14.092], [0.361, 10.863, 5.379], [1.914, 4.239, 4.64], [12.551, 6.167, 2.451], [9.483, 4.368, 11.344], [4.588, 12.684, 3.354], [6.636, 3.868, 13.333], [3.837, 7.485, 12.279], [10.225, 6.882, 7.766], [2.854, 4.133, 13.847], [11.217, 0.911, 0.909], [2.344, 13.255, 0.382], [12.699, 2.086, 10.664], [0.605, 13.687, 11.33], [11.358, 7.337, 13.48], [12.785, 5.658, 9.409], [5.245, 10.781, 10.584], [11.62, 2.802, 3.891], [11.28, 2.893, 7.452], [6.418, 7.669, 0.273], [13.276, 5.65, 5.832], [1.168, 13.681, 7.096], [10.023, 13.773, 8.859], [8.518, 1.031, 6.14], [5.116, 6.968, 9.328], [3.9, 13.292, 9.012], [14.003, 10.59, 13.06], [5.129, 4.974, 2.299], [4.382, 1.766, 11.439], [5.135, 1.697, 3.922], [13.379, 4.088, 13.081], [5.92, 13.085, 13.244], [2.448, 7.38, 5.884], [8.586, 0.992, 11.709], [12.281, 9.018, 10.028], [8.143, 4.159, 4.111], [6.477, 3.882, 7.832], [9.13, 8.159, 2.224], [13.465, 12.351, 2.304], [9.612, 12.426, 13.111], [4.962, 1.508, 1.583], [4.845, 8.933, 3.306], [1.446, 9.496, 2.092]]}}, "run_times": ["melt and quench on a learned NEP in LAMMPS, and an anneal on PET-MAD-S 1.6, 6 runs (98 to 102 atoms): 690 to 1,155 s each on 4 vCPUs (AMD EPYC).", "r²SCAN+rVV10 relaxation in VASP, 6 runs (98 to 102 atoms): 439 to 1,670 s each on 16 vCPUs (AMD EPYC, Intel Xeon).", "r²SCAN response to a field in VASP, 4 runs (98 to 102 atoms): 1,328 to 3,467 s each on 16 vCPUs (AMD EPYC).", "r²SCAN+rVV10 force constants in VASP, 4 runs (98 to 102 atoms): 417 to 703 s each on 16 vCPUs (AMD EPYC, Intel Xeon).", "r²SCAN+rVV10 elastic constants in VASP, 6 runs (98 to 102 atoms): 652 to 1,310 s each on 16 vCPUs (AMD EPYC, Intel Xeon).", "HSE06 levels in VASP, 4 runs (98 to 102 atoms): 167 to 212 s each on 16 vCPUs (AMD EPYC, Intel Xeon).", "r²SCAN optical spectrum in VASP, 4 runs (98 to 102 atoms): 366 to 846 s each on 16 vCPUs (AMD EPYC, Intel Xeon)."]}